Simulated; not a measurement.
{"series": "The ions of Co(NH2)X, in the gas", "what_changes": "the ligand X", "about": "These values are gathered from the members' own records, and the series may have further members that aren't given here. A pair of members is compared in the methods that have both. The methods disagree on it if two put it in opposite orders, each by more than any stated margin, and it's otherwise too close to tell if one is within that margin. Signs are counted likewise. A percentage is null where the mean size is within the margin. Agreement between methods doesn't show that they're right.", "quantities": [{"quantity": "the vertical ionisation energy, in eV", "methods_and_checks": ["Single points in PySCF, in a triple-zeta basis with diffuse functions (quadruple zeta for CCSD(T)), on ωB97X-D3(BJ) structures, with a shared spin–orbit shift and, unless the value is vertical, zero-point energy. A member may never have been made. The check that follows covers only the members that are marked as within it. On 24 measured vertical ionisation energies of transition metals' compounds (d⁰ and d¹⁰ halides and oxides, metallocenes and two carbonyls), ωB97M-V is off by a mean of 0.22 eV (2.3%), which passes the limit of 5% that was set beforehand, as do its trends."], "members": [{"member": "CoF(NH2) (X = F)", "note": "In r²SCAN-D4, CoF(NH2) slid away from the electronic state that it started in.", "ωB97M-V": 9.42, "PBE0-D3(BJ)": 9.27, "r²SCAN-D4": 9.15, "B2GP-PLYP-D3(BJ)": 9.47, "CCSD(T)": 9.46}, {"member": "CoCl(NH2) (X = Cl)", "note": "In r²SCAN-D4 and B2GP-PLYP-D3(BJ), CoCl(NH2) slid away from the electronic state that it started in.", "ωB97M-V": 9.42, "PBE0-D3(BJ)": 9.19, "r²SCAN-D4": 8.96, "B2GP-PLYP-D3(BJ)": 9.46, "CCSD(T)": 9.43}, {"member": "Co(NH2)2 (X = NH2, amido)", "note": "In ωB97M-V, Co(NH2)2⁺ at the neutral's structure is a mixture of spins (⟨S²⟩ is 2.72, against 2.00 for a pure triplet), and no energy is corrected for that.", "ωB97M-V": 8.34, "PBE0-D3(BJ)": 8.1, "r²SCAN-D4": 7.81, "B2GP-PLYP-D3(BJ)": 8.46, "CCSD(T)": 8.27}, {"member": "Co(NH2)(iPr-amd) (X = iPr-amd, N,N'-diisopropylacetamidinato)", "note": "The lowest state of Co(NH2)(iPr-amd)⁺ at the neutral's structure differs from the neutral's by more than one electron's orbital, so a spectrum's first strong band may be another's.", "ωB97M-V": 7.33, "PBE0-D3(BJ)": 7.13, "r²SCAN-D4": 6.86, "B2GP-PLYP-D3(BJ)": 7.46}], "agreement": {"margin": 0.05, "all methods": {"on_each_member's_sign": {"agree": 4, "disagree": 0}, "on_each_pair's_order": {"agree": 5, "disagree": 0, "too_close_to_tell": 1}}, "PBE0-D3(BJ) against ωB97M-V": {"on_each_member's_sign": {"agree": 4, "disagree": 0}, "on_each_pair's_order": {"agree": 5, "disagree": 0, "too_close_to_tell": 1}, "mean_difference": -0.205, "mean_absolute_difference_as_percent_of_the_mean_size": 2.4, "mean_absolute_difference_in_changes_between_members_as_percent_of_their_mean_size": 4.1}, "r²SCAN-D4 against ωB97M-V": {"on_each_member's_sign": {"agree": 4, "disagree": 0}, "on_each_pair's_order": {"agree": 5, "disagree": 0, "too_close_to_tell": 1}, "mean_difference": -0.432, "mean_absolute_difference_as_percent_of_the_mean_size": 5.0, "mean_absolute_difference_in_changes_between_members_as_percent_of_their_mean_size": 10.7}, "B2GP-PLYP-D3(BJ) against ωB97M-V": {"on_each_member's_sign": {"agree": 4, "disagree": 0}, "on_each_pair's_order": {"agree": 5, "disagree": 0, "too_close_to_tell": 1}, "mean_difference": 0.085, "mean_absolute_difference_as_percent_of_the_mean_size": 1.0, "mean_absolute_difference_in_changes_between_members_as_percent_of_their_mean_size": 4.6}, "CCSD(T) against ωB97M-V": {"on_each_member's_sign": {"agree": 3, "disagree": 0}, "on_each_pair's_order": {"agree": 2, "disagree": 0, "too_close_to_tell": 1}, "mean_difference": -0.00667, "mean_absolute_difference_as_percent_of_the_mean_size": 0.4, "mean_absolute_difference_in_changes_between_members_as_percent_of_their_mean_size": 10.2}}}, {"quantity": "the adiabatic ionisation energy, in eV", "methods_and_checks": ["Single points in PySCF, in a triple-zeta basis with diffuse functions (quadruple zeta for CCSD(T)), on ωB97X-D3(BJ) structures, with a shared spin–orbit shift and, unless the value is vertical, zero-point energy. A member may never have been made. Each ion has the lowest form that any start reached. Other isomers weren't searched for, and may lie lower. The check that follows covers only the members that are marked as within it. On 23 measured adiabatic ionisation energies of transition metals' compounds (small oxides, carbonyls, Cp compounds and three monofluorides), ωB97M-V is off by a mean of 0.22 eV (2.9%), which passes the limit of 5% that was set beforehand, as do its trends."], "members": [{"member": "CoF(NH2) (X = F)", "note": "The methods disagree on the spin of CoF(NH2)⁺: the triplet is lower in B2GP-PLYP-D3(BJ), by up to 0.04 eV. The relaxed CoF(NH2)⁺ is taken as the quintet in every method. In r²SCAN-D4, CoF(NH2) slid away from the electronic state that it started in.", "ωB97M-V": 9.27, "PBE0-D3(BJ)": 9.14, "r²SCAN-D4": 9.06, "B2GP-PLYP-D3(BJ)": 9.3, "CCSD(T)": 9.32}, {"member": "CoCl(NH2) (X = Cl)", "note": "In r²SCAN-D4 and B2GP-PLYP-D3(BJ), CoCl(NH2) slid away from the electronic state that it started in. The triplet of CoCl(NH2)⁺ lies too close to its quintet to be sure of its spin.", "ωB97M-V": 9.27, "PBE0-D3(BJ)": 9.07, "r²SCAN-D4": 8.91, "B2GP-PLYP-D3(BJ)": 9.27, "CCSD(T)": 9.29}, {"member": "Co(NH2)2 (X = NH2, amido)", "ωB97M-V": 8.14, "PBE0-D3(BJ)": 7.91, "r²SCAN-D4": 7.58, "B2GP-PLYP-D3(BJ)": 7.76, "CCSD(T)": 8.19}, {"member": "Co(NH2)(iPr-amd) (X = iPr-amd, N,N'-diisopropylacetamidinato)", "note": "The triplet of Co(NH2)(iPr-amd)⁺ lies too close to its quintet to be sure of its spin.", "ωB97M-V": 7.17, "PBE0-D3(BJ)": 6.94, "r²SCAN-D4": 6.74, "B2GP-PLYP-D3(BJ)": 7.26}], "agreement": {"margin": 0.05, "all methods": {"on_each_member's_sign": {"agree": 4, "disagree": 0}, "on_each_pair's_order": {"agree": 5, "disagree": 0, "too_close_to_tell": 1}}, "PBE0-D3(BJ) against ωB97M-V": {"on_each_member's_sign": {"agree": 4, "disagree": 0}, "on_each_pair's_order": {"agree": 5, "disagree": 0, "too_close_to_tell": 1}, "mean_difference": -0.197, "mean_absolute_difference_as_percent_of_the_mean_size": 2.3, "mean_absolute_difference_in_changes_between_members_as_percent_of_their_mean_size": 4.4}, "r²SCAN-D4 against ωB97M-V": {"on_each_member's_sign": {"agree": 4, "disagree": 0}, "on_each_pair's_order": {"agree": 5, "disagree": 0, "too_close_to_tell": 1}, "mean_difference": -0.39, "mean_absolute_difference_as_percent_of_the_mean_size": 4.6, "mean_absolute_difference_in_changes_between_members_as_percent_of_their_mean_size": 15.1}, "B2GP-PLYP-D3(BJ) against ωB97M-V": {"on_each_member's_sign": {"agree": 4, "disagree": 0}, "on_each_pair's_order": {"agree": 5, "disagree": 0, "too_close_to_tell": 1}, "mean_difference": -0.065, "mean_absolute_difference_as_percent_of_the_mean_size": 1.5, "mean_absolute_difference_in_changes_between_members_as_percent_of_their_mean_size": 19.4}, "CCSD(T) against ωB97M-V": {"on_each_member's_sign": {"agree": 3, "disagree": 0}, "on_each_pair's_order": {"agree": 2, "disagree": 0, "too_close_to_tell": 1}, "mean_difference": 0.04, "mean_absolute_difference_as_percent_of_the_mean_size": 0.4, "mean_absolute_difference_in_changes_between_members_as_percent_of_their_mean_size": 2.7}}}, {"quantity": "the adiabatic electron affinity, in eV", "methods_and_checks": ["Single points in PySCF, in a triple-zeta basis with diffuse functions (quadruple zeta for CCSD(T)), on ωB97X-D3(BJ) structures, with a shared spin–orbit shift and, unless the value is vertical, zero-point energy. A member may never have been made. Each ion has the lowest form that any start reached. Other isomers weren't searched for, and may lie lower. The check that follows covers only the members that are marked as within it. On 36 measured adiabatic electron affinities of transition metals' compounds (mostly oxides and carbonyls, with only two halides), ωB97M-V is off by a mean of 0.20 eV (9.8%), which passes the limit of 12% that was set beforehand, as do its trends."], "members": [{"member": "CoF(NH2) (X = F)", "note": "In r²SCAN-D4, CoF(NH2) slid away from the electronic state that it started in. In the reference determinant of CCSD(T), CoF(NH2)⁻ is a mixture of spins (⟨S²⟩ is 2.32, against 2.00 for a pure triplet), which makes CCSD(T) and B2GP-PLYP-D3(BJ) less sure.", "ωB97M-V": 1.47, "PBE0-D3(BJ)": 1.33, "r²SCAN-D4": 1.43, "B2GP-PLYP-D3(BJ)": 1.19, "CCSD(T)": 1.45}, {"member": "CoCl(NH2) (X = Cl)", "note": "In r²SCAN-D4 and B2GP-PLYP-D3(BJ), CoCl(NH2) slid away from the electronic state that it started in. In the reference determinant of B2GP-PLYP-D3(BJ), CoCl(NH2)⁻ is a mixture of spins (⟨S²⟩ is 2.42, against 2.00 for a pure triplet), which makes B2GP-PLYP-D3(BJ) less sure.", "ωB97M-V": 1.74, "PBE0-D3(BJ)": 1.58, "r²SCAN-D4": 1.7, "B2GP-PLYP-D3(BJ)": 1.62, "CCSD(T)": 1.74}, {"member": "Co(NH2)2 (X = NH2, amido)", "note": "In the reference determinant of CCSD(T), Co(NH2)2⁻ is a mixture of spins (⟨S²⟩ is 2.35, against 2.00 for a pure triplet), which makes CCSD(T) and B2GP-PLYP-D3(BJ) less sure.", "ωB97M-V": 0.98, "PBE0-D3(BJ)": 0.83, "r²SCAN-D4": 1.02, "B2GP-PLYP-D3(BJ)": 0.64, "CCSD(T)": 1.0}, {"member": "Co(NH2)(iPr-amd) (X = iPr-amd, N,N'-diisopropylacetamidinato)", "note": "In the reference determinant of B2GP-PLYP-D3(BJ), Co(NH2)(iPr-amd)⁻ is a mixture of spins (⟨S²⟩ is 2.67, against 2.00 for a pure triplet), which makes B2GP-PLYP-D3(BJ) less sure. In B2GP-PLYP-D3(BJ), Co(NH2)(iPr-amd)⁻ slid away from the electronic state that it started in.", "ωB97M-V": 0.45, "PBE0-D3(BJ)": 0.36, "r²SCAN-D4": 0.55, "B2GP-PLYP-D3(BJ)": 0.04}], "agreement": {"margin": 0.05, "all methods": {"on_each_member's_sign": {"agree": 3, "disagree": 0, "too_close_to_tell": 1}, "on_each_pair's_order": {"agree": 6, "disagree": 0}}, "PBE0-D3(BJ) against ωB97M-V": {"on_each_member's_sign": {"agree": 4, "disagree": 0}, "on_each_pair's_order": {"agree": 6, "disagree": 0}, "mean_difference": -0.135, "mean_absolute_difference_as_percent_of_the_mean_size": 11.6, "mean_absolute_difference_in_changes_between_members_as_percent_of_their_mean_size": 5.0}, "r²SCAN-D4 against ωB97M-V": {"on_each_member's_sign": {"agree": 4, "disagree": 0}, "on_each_pair's_order": {"agree": 6, "disagree": 0}, "mean_difference": 0.015, "mean_absolute_difference_as_percent_of_the_mean_size": 4.7, "mean_absolute_difference_in_changes_between_members_as_percent_of_their_mean_size": 11.5}, "B2GP-PLYP-D3(BJ) against ωB97M-V": {"on_each_member's_sign": {"agree": 3, "disagree": 0, "too_close_to_tell": 1}, "on_each_pair's_order": {"agree": 6, "disagree": 0}, "mean_difference": -0.287, "mean_absolute_difference_as_percent_of_the_mean_size": 24.8, "mean_absolute_difference_in_changes_between_members_as_percent_of_their_mean_size": 21.3}, "CCSD(T) against ωB97M-V": {"on_each_member's_sign": {"agree": 3, "disagree": 0}, "on_each_pair's_order": {"agree": 3, "disagree": 0}, "mean_difference": 0.0, "mean_absolute_difference_as_percent_of_the_mean_size": 1.0, "mean_absolute_difference_in_changes_between_members_as_percent_of_their_mean_size": 5.3}}}, {"quantity": "the peak of the total cross section for ionisation by electrons, in Å²", "methods_and_checks": ["The binary-encounter-Bethe (BEB) model, on PySCF's Hartree–Fock orbitals with its threshold moved to DFT's ionisation energy, or on G₀W₀'s levels from ωB97X-D3(BJ). Both have core potentials beyond Ne. On 1 measured peak cross section of a transition metal's compound, BEB on Hartree–Fock's levels is off by 0.30 Å² (2.0%), but that is too few to judge."], "members": [{"member": "CoF(NH2) (X = F)", "note": "In r²SCAN-D4, CoF(NH2) slid away from the electronic state that it started in.", "BEB on Hartree–Fock's levels": 6.48, "BEB on G₀W₀'s levels": 7.67}, {"member": "CoCl(NH2) (X = Cl)", "note": "In r²SCAN-D4 and B2GP-PLYP-D3(BJ), CoCl(NH2) slid away from the electronic state that it started in.", "BEB on Hartree–Fock's levels": 8.77, "BEB on G₀W₀'s levels": 9.65}, {"member": "Co(NH2)2 (X = NH2, amido)", "BEB on Hartree–Fock's levels": 8.42, "BEB on G₀W₀'s levels": 10.0}, {"member": "Co(NH2)(iPr-amd) (X = iPr-amd, N,N'-diisopropylacetamidinato)", "BEB on Hartree–Fock's levels": 29.2, "BEB on G₀W₀'s levels": 33.6}], "agreement": {"BEB on G₀W₀'s levels against BEB on Hartree–Fock's levels": {"on_each_member's_sign": {"agree": 4, "disagree": 0}, "on_each_pair's_order": {"agree": 5, "disagree": 1}, "mean_difference": 2.01, "mean_absolute_difference_as_percent_of_the_mean_size": 15.2, "mean_absolute_difference_in_changes_between_members_as_percent_of_their_mean_size": 16.0}}}, {"quantity": "the mean static electronic polarisability, in Å³", "methods_and_checks": ["ωB97M-V without its VV10 term, in PySCF, with all electrons in x2c-TZVPPall and diffuse functions. The polarisability is the electronic part alone, from the dipole in small static fields. The check that follows covers only the members that are marked as within it. On 16 measured polarisabilities (of hydrides, halides, three metallocenes and OsO4), ωB97M-V is off by a mean of 0.31 Å³ (3.6%), which passes the limit of 6% that was set beforehand, as do its trends."], "members": [{"member": "CoF(NH2) (X = F)", "note": "In r²SCAN-D4, CoF(NH2) slid away from the electronic state that it started in.", "ωB97M-V": 5.84}, {"member": "CoCl(NH2) (X = Cl)", "note": "In r²SCAN-D4 and B2GP-PLYP-D3(BJ), CoCl(NH2) slid away from the electronic state that it started in.", "ωB97M-V": 8.13}, {"member": "Co(NH2)2 (X = NH2, amido)", "ωB97M-V": 7.57}, {"member": "Co(NH2)(iPr-amd) (X = iPr-amd, N,N'-diisopropylacetamidinato)", "ωB97M-V": 23.2}]}]}